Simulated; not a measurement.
{"title": "H₂O forming from OH and a neighbouring OH, on bare α-Al₂O₃(1-102) (after 2 HBr)", "sort": "an anion's removal by a neighbour's proton", "process": "chemical etching, by neutral molecules or atoms in a vacuum, with no ions, light or solvent", "equation": "*OH + *OH → *O + H₂O(g)", "notation": "A star marks an atom that is bound to the rest of the solid, a dot a dangling bond, and (g) one molecule or atom in the gas.", "surface": "bare α-Al₂O₃(1-102). The surface had already been through *Al + *O + HBr(g) → *Al–Br + *O–H. Then came *Al + *O + HBr(g) → *Al–Br + *O–H. Each earlier step gave the lowest such product that a search found, whatever its barrier. Their halogens were then tried in other places nearby, which gave no form over 0.1 eV lower.", "series": [{"series": "An anion takes a neighbour's proton and leaves (the earlier steps: 2 × HBr)", "what_changes": "the surface and its site", "here": "bare α-Al₂O₃(1-102); OH"}], "method": {"slab": "The slab was cut from the bulk crystal, with 3 layers of five planes, of which the lowest is held. Its back is bare and relaxed. For this record DFT relaxed all but the 50 held atoms of the slab's 154 (Al₆₀H₂O₉₀Br₂), in a periodic cell of 10.80 by 11.29 Å at 87° (1.22 nm²) that is 25 Å high. The cell's sides and the held atoms' places were set beforehand, with our DFT code, another plane-wave PAW code.", "dft": "Plane-wave PAW DFT in VASP 6.6.1, with a cutoff of 500 eV, the Γ point alone, Gaussian smearing of 0.01 eV and a dipole correction. Each gas is one molecule in a box, at the same cutoff. The PAW datasets are VASP's Al, Br_GW, H_GW and O_GW_new, whose projectors are applied in real space on slabs. Structures were converged on r²SCAN+rVV10's own forces, to 0.03 eV/Å unless a doubt says otherwise, by our optimiser, in which a learned potential only chooses the next point. Each energy is then a single point from a fresh start, with its total moment held at a whole number. Where a closed shell on a slab had orbitals that polarise easily, or a narrow gap, a start with opposed moments was tried too, and a triplet if that won, if the gap was narrow or, in r²SCAN+rVV10, if one atom had filled and empty levels close together. A molecule with a small gap was tried at other total moments. Other methods began from r²SCAN+rVV10's moments, and on a slab kept an open shell's total. The lowest state is given, and that search can miss a lower one. The values in HSE06-D3(BJ), rev-vdW-DF2 and RPBE are such single points on r²SCAN+rVV10's structures, and not those methods' own minima or saddles. RPBE has no dispersion term, so can put a state that dispersion binds, as it does a large adsorbed molecule, far too high. The values on a finer k-mesh are single points on the same structures. Short launches in RPBE start each run, seed its spins, and print the charges of r²SCAN+rVV10's orbitals, which they then hold still. Their energies and forces, of which VASP can warn, aren't used. HSE06's exact exchange is on VASP's coarser grid (PRECFOCK = Fast), which by an estimate puts about 1% of such cases off by 0.02 to 0.05 eV, or over 10% of a small value.", "search": "Paths were searched with the potential PET-MAD (PET-MAD-S 1.6, learned from r²SCAN without spin), with D3(BJ) added. From 2 choices of reacting atoms it relaxed 97 poses with the bonds half made, tried to climb from 3 of them to saddles, and drove the bonds from 10 other starts, and found 13 paths, repeats included. 5 of the lowest paths were then tried in DFT. The record gives the lowest, preferring those without side reactions. Each saddle has a negative curvature in DFT, and was followed down on both sides. A lower path, or another reaction altogether, may exist. Beside those counts, a second search from 22 new starts, with another learned potential, offered DFT two further paths. The path that is given came from it. The lowest product was also sought by a second search, from new starts.", "zero_point_terms": "They are harmonic, from the vibrations of 18 atoms at and around the reacting bonds, with all the others held. DFT's are from central differences of 0.03 Å, which soften the turning of an X–H, so that a free H₂'s or HF's reads up to about 200i cm⁻¹. "}, "known_errors": ["This sort of step hasn't been checked against measurements. Where 17 saddles from the same search were set against experiments, mostly for small molecules on silicon and metals, r²SCAN+rVV10's energy from the gas was off by 0.38 eV on average (70% of their mean size), and too low in 16. These checks, and any counts of repeated searches, are from calculations in our DFT code, another code. The quickest 26 of 28 steps that were searched afresh in both codes had the same sort of outcome, though in one a search found only a part of the path. Their r²SCAN+rVV10 barriers and other energies differed by a mean 0.018 eV (under 2%), and by at most 0.05 eV but for two reaction energies (0.13 and 0.28 eV), whose searches probably found different products. The other 2 weren't compared.", "In a random 44 steps with a whole barrier, a harder search from another seed moved that by a mean 0.04 eV (3%), and lowered no highest saddle by over 0.05 eV, but in two it found only a barrier 0.3 or 0.5 eV (5 or 48%) higher. Of eight with a partial or stray path, it lowered one by 1.05 eV (75% of those barriers' mean). Of 11 with no barrier, it gave a saddle in one. ", "Energies are electronic ones, extrapolated to no smearing, with no zero-point, thermal or entropy terms and no spin–orbit coupling. They hold for this slab and coverage, and the slab's size wasn't varied for this case.", "A surface that earlier steps prepared may not be in its lowest form. "], "reacting_bonds": {"mechanism_searched": "A proton moves from OH to OH, which leaves as H₂O.", "site_and_mechanism": "directly", "bonds_to_form": ["O146–H152"], "bonds_to_break": ["O141–H152"], "bonds_free_to_break_or_stay": ["O146–Al116", "O146–Al131", "O146–Al140"]}, "outcome": "One saddle was found on the path. The step's largest rise is from the surface before the step to the products apart. Once what leaves is taken away, Br153 moves by 2.4 Å and bonds to Al140 and Al131. No path with both motions was calculated, and one may rise higher.", "values": [{"quantity": "barrier", "definition": "The energy of the saddle less that of the surface before the step.", "eV": {"r²SCAN+rVV10": 1.54, "HSE06-D3(BJ)": 1.55, "rev-vdW-DF2": 1.41, "RPBE": 1.27, "r²SCAN+rVV10 on a finer k-mesh": 1.54}, "agreement": "The slab's 3 methods with dispersion span 0.14 eV, or 9% of r²SCAN+rVV10's value.", "zero_point_term_to_add_eV": {"r²SCAN+rVV10": -0.12}}, {"quantity": "reverse barrier", "definition": "The energy of the saddle less that of the path's end.", "eV": {"r²SCAN+rVV10": 0.11, "HSE06-D3(BJ)": 0.13, "rev-vdW-DF2": 0.08, "RPBE": 0.11, "r²SCAN+rVV10 on a finer k-mesh": 0.11}, "agreement": "The slab's 3 methods with dispersion span 0.05 eV, or 45% of r²SCAN+rVV10's value.", "zero_point_term_to_add_eV": {"r²SCAN+rVV10": -0.09}}, {"quantity": "largest rise", "definition": "Each method's own largest rise from one state to a later one, between the reactants and the products, among the states that it calculated. In r²SCAN+rVV10 it's from the surface before the step to the products apart.", "eV": {"r²SCAN+rVV10": 3.02, "HSE06-D3(BJ)": 2.84, "rev-vdW-DF2": 2.78, "RPBE": 2.19, "r²SCAN+rVV10 on a finer k-mesh": 3.02}, "agreement": "The slab's 3 methods with dispersion span 0.24 eV, or 8% of r²SCAN+rVV10's value.", "zero_point_term_to_add_eV": {"r²SCAN+rVV10": -0.13}}, {"quantity": "reaction energy", "definition": "The energy of the products apart less that of the surface before the step. It's negative where the step releases energy. The surface after was relaxed from this path's end, and may not be in its lowest form.", "eV": {"r²SCAN+rVV10": 3.02, "HSE06-D3(BJ)": 2.84, "rev-vdW-DF2": 2.78, "RPBE": 2.19, "r²SCAN+rVV10 on a finer k-mesh": 3.02}, "agreement": "The slab's 3 methods with dispersion agree on the sign, and span 0.24 eV, or 8% of r²SCAN+rVV10's value. RPBE, without dispersion, has the same sign as r²SCAN+rVV10.", "zero_point_term_to_add_eV": {"r²SCAN+rVV10": -0.13}}, {"quantity": "reaction energy to the lowest product found", "definition": "The same equation's energy, to the lowest product of a separate search over sites and conformers, which a learned potential proposed and DFT relaxed. No path to that product was calculated. This case's series take this value. Its route or site: directly. In it Al116 is bonded to O91, O110, O125, O126 and O101; Al131 is bonded to O141, O121, O101, O126 and Br153; Al140 is bonded to O145, O123, O129, O110 and Br153; O141 is bonded to Al131, Al136 and Al111. The lowest product also has Al131–Br153, Al133–Br151 and Al140–Br153 formed, and Al134–Br151 and Al137–Br153 parted, which its energy includes.", "eV": {"r²SCAN+rVV10": 2.92, "HSE06-D3(BJ)": 2.73, "rev-vdW-DF2": 2.68, "RPBE": 2.1, "r²SCAN+rVV10 on a finer k-mesh": 2.92}, "agreement": "The slab's 3 methods with dispersion agree on the sign, and span 0.24 eV, or 8% of r²SCAN+rVV10's value. RPBE, without dispersion, has the same sign as r²SCAN+rVV10."}, {"quantity": "reaction energy before anything leaves", "definition": "The energy of the path's end less that of the surface before the step.", "eV": {"r²SCAN+rVV10": 1.43, "HSE06-D3(BJ)": 1.42, "rev-vdW-DF2": 1.33, "RPBE": 1.16, "r²SCAN+rVV10 on a finer k-mesh": 1.43}, "agreement": "The slab's 3 methods with dispersion agree on the sign, and span 0.10 eV, or 7% of r²SCAN+rVV10's value. RPBE, without dispersion, has the same sign as r²SCAN+rVV10.", "zero_point_term_to_add_eV": {"r²SCAN+rVV10": -0.03}}, {"quantity": "desorption energy of what leaves", "definition": "The energy of the products apart less that of the path's end. It includes the surface's relaxation afterwards, and no barrier to it was searched for.", "eV": {"r²SCAN+rVV10": 1.59, "HSE06-D3(BJ)": 1.42, "rev-vdW-DF2": 1.45, "RPBE": 1.03, "r²SCAN+rVV10 on a finer k-mesh": 1.59}, "agreement": "The slab's 3 methods with dispersion agree on the sign, and span 0.17 eV, or 11% of r²SCAN+rVV10's value. RPBE, without dispersion, has the same sign as r²SCAN+rVV10.", "zero_point_term_to_add_eV": {"r²SCAN+rVV10": -0.1}}], "rate_constants": {"about": "log₁₀ of rates in s⁻¹ over one saddle at one site, by harmonic transition-state theory. Each takes its method's energies, and r²SCAN+rVV10's quantum vibrations of the atoms that the zero-point terms cover, with those under 50 cm⁻¹ raised to that. The spread is that of the methods with dispersion. It isn't the whole error, since tunnelling, other paths, anharmonic motion and the other atoms' entropy are left out. None is given where a barrier is too low for the theory, or from a molecule that the method binds by under 3kT. They haven't been checked against measurements, and aren't rates of growth or etching.", "tables": [{"of": "From the surface before the step over the saddle. The products lie above this saddle, so the whole step can be far slower.", "rates": [{"celsius": 25, "log10_per_second": {"r²SCAN+rVV10": -11.0, "HSE06-D3(BJ)": -11.2, "rev-vdW-DF2": -8.8, "RPBE": -6.5}, "spread_in_decades": 2.4}, {"celsius": 250, "log10_per_second": {"r²SCAN+rVV10": -0.5, "HSE06-D3(BJ)": -0.5, "rev-vdW-DF2": 0.8, "RPBE": 2.1}, "spread_in_decades": 1.3}, {"celsius": 600, "log10_per_second": {"r²SCAN+rVV10": 5.2, "HSE06-D3(BJ)": 5.1, "rev-vdW-DF2": 5.9, "RPBE": 6.7}, "spread_in_decades": 0.8}]}]}, "states": {"about": "All of these are r²SCAN+rVV10's, unless a key names another method. An atom's number is its place in the cell, and a bonded neighbour is any atom within about 1.3 times the sum of the covalent radii, which at a saddle can be a mere contact. Energies count from the surface before the step, with any arriving gas far away. An imaginary wavenumber is from DFT's curvature along a direction that the optimiser's model gave, so its size is roughly a lower limit. Stiff vibrations are the harmonic ones above 1300 cm⁻¹, of the atoms around the reacting bonds alone. A slab's gap and edges are those of the whole thin slab at its k-points, surface states and underside included, so they aren't the material's own. Where a molecule has no bound empty level, its LUMO is a state of its box. The dipole is the whole cell's, and is positive where its positive end is on top. Bader's charges are from VASP's smooth valence density, in basins that critic2 found, and in tests lay up to 0.23 e from those of our DFT code (about 6% of Si's, and 10% of H's). ", "in_order": [{"state": "the surface before the step", "is": "a minimum", "energy_eV": 0.0, "lengths_Å": {"O146–H152": 2.57, "O141–H152": 1.0, "O146–Al116": 2.19, "O146–Al131": 1.94, "O146–Al140": 1.87}, "stiff_vibrations_per_cm": [3095, 3111], "bonded_neighbours_Å": {"Al116": "O91 1.81, O125 1.83, O110 1.86, O126 1.95, O101 2.05, O146 2.19", "Al131": "O121 1.81, O101 1.83, O141 1.84, O126 1.86, O146 1.94", "Al140": "O145 1.81, O129 1.84, O110 1.85, O146 1.87, O123 1.89", "O141": "H152 1.00, Al131 1.84, Al136 2.00, Al111 2.16", "O146": "H154 1.00, Al140 1.87, Al131 1.94, Al116 2.19", "H152": "O141 1.00"}, "bader_charges_e": {"Al116": 2.51, "Al131": 2.5, "Al140": 2.5, "O141": -1.54, "O146": -1.55, "H152": 0.64}, "gap_eV": {"r²SCAN+rVV10": 4.68, "HSE06-D3(BJ)": 5.42}, "band_edges_from_the_vacuum_eV": {"r²SCAN+rVV10": {"highest_filled": -7.41, "lowest_empty": -2.73}, "HSE06-D3(BJ)": {"highest_filled": -8.0, "lowest_empty": -2.58}}, "dipole_e_Å": -0.65}, {"state": "the path's start", "is": "a minimum", "energy_eV": 0.0, "lengths_Å": {"O146–H152": 2.57, "O141–H152": 1.0, "O146–Al116": 2.19, "O146–Al131": 1.94, "O146–Al140": 1.87}}, {"state": "the saddle", "is": "a saddle", "energy_eV": 1.54, "lengths_Å": {"O146–H152": 1.14, "O141–H152": 1.37, "O146–Al116": 2.91, "O146–Al131": 2.44, "O146–Al140": 1.86}, "angles_deg": {"O141–H152–O146": 143, "Al116–O146–H152": 116, "Al131–O146–H152": 62, "Al140–O146–H152": 114}, "imaginary_wavenumber_per_cm": 698, "stiff_vibrations_per_cm": [1492, 1651, 3104], "bonded_neighbours_Å": {"Al116": "O91 1.77, O125 1.82, O110 1.84, O126 1.94, O101 2.03", "Al131": "O121 1.74, O141 1.76, O101 1.81, O126 1.82", "Al140": "O145 1.80, O129 1.84, O123 1.86, O146 1.86, O110 1.88", "O141": "Al131 1.76, Al136 1.99, Al111 2.03", "O146": "H154 1.00, H152 1.14, Al140 1.86", "H152": "O146 1.14"}, "bader_charges_e": {"Al116": 2.5, "Al131": 2.48, "Al140": 2.5, "O141": -1.58, "O146": -1.47, "H152": 0.67}, "gap_eV": {"r²SCAN+rVV10": 4.17, "HSE06-D3(BJ)": 4.86}, "dipole_e_Å": -0.77}, {"state": "the path's end", "is": "a minimum", "energy_eV": 1.43, "lengths_Å": {"O146–H152": 1.0, "O141–H152": 2.21, "O146–Al116": 3.14, "O146–Al131": 2.73, "O146–Al140": 1.87}, "stiff_vibrations_per_cm": [1559, 2951, 3109], "bonded_neighbours_Å": {"Al116": "O91 1.77, O125 1.83, O110 1.84, O126 1.93, O101 2.01", "Al131": "O141 1.73, O121 1.75, O101 1.82, O126 1.84", "Al140": "O145 1.80, O123 1.83, O129 1.84, O146 1.87, O110 1.88", "O141": "Al131 1.73, Al136 1.89, Al111 1.95", "O146": "H152 1.00, H154 1.01, Al140 1.87", "H152": "O146 1.00"}, "bader_charges_e": {"Al116": 2.49, "Al131": 2.47, "Al140": 2.5, "O141": -1.64, "O146": -1.46, "H152": 0.7}, "gap_eV": {"r²SCAN+rVV10": 4.34, "HSE06-D3(BJ)": 5.06}, "dipole_e_Å": -0.65}, {"state": "the surface after the step", "is": "a minimum", "bonded_neighbours_Å": {"Al116": "O91 1.78, O110 1.83, O125 1.84, O101 1.95, O126 1.96", "Al131": "O141 1.74, O121 1.79, O101 1.86, O126 1.94, Br153 2.53", "Al140": "O145 1.81, O129 1.83, O123 1.85, O110 1.89, Br153 2.50", "O141": "Al131 1.74, Al136 1.82, Al111 1.90"}, "bader_charges_e": {"Al116": 2.49, "Al131": 2.47, "Al140": 2.47, "O141": -1.64}, "gap_eV": {"r²SCAN+rVV10": 3.85, "HSE06-D3(BJ)": 4.55}, "band_edges_from_the_vacuum_eV": {"r²SCAN+rVV10": {"highest_filled": -6.54, "lowest_empty": -2.69}, "HSE06-D3(BJ)": {"highest_filled": -7.07, "lowest_empty": -2.52}}, "dipole_e_Å": -0.62, "other_bonds_since_the_reactants": "Al131–Br153 and Al140–Br153 formed, and Al137–Br153 parted"}, {"state": "the leaving gas", "is": "a molecule of H₂O", "lengths_Å": {"O146–H152": 0.96}, "stiff_vibrations_per_cm": [1636, 3781, 3885], "bonded_neighbours_Å": {"O146": "H154 0.96, H152 0.96", "H152": "O146 0.96"}, "bader_charges_e": {"O146": -1.24, "H152": 0.62}, "homo_lumo_gap_eV": {"r²SCAN+rVV10": 7.2, "HSE06-D3(BJ)": 7.96}}]}, "structures": {"about": "Positions in Å of the reacting groups and the atoms that hold them, with the vacuum along +z. The minima and saddles are r²SCAN+rVV10's. The slab is periodic in its plane, so two bonded atoms may be printed a cell apart.", "the path's start": "O91 3.53 9.99 11.55; O101 3.00 12.20 12.91; O110 1.06 10.39 12.87; Al111 1.86 13.67 13.24; Al116 2.87 10.18 13.22; O121 5.39 13.08 14.05; O123 -1.23 10.82 14.05; O125 2.93 8.57 14.08; O126 4.58 10.58 14.05; O129 0.48 12.79 14.07; Al131 3.86 12.23 14.52; Al136 3.11 15.62 14.55; Al140 0.58 11.01 14.55; O141 2.95 13.71 15.11; O145 0.45 9.26 14.99; O146 2.36 11.15 15.12; H152 2.28 13.62 15.84; H154 2.64 10.52 15.85", "the saddle": "O91 3.54 9.98 11.51; O101 2.98 12.16 12.89; O110 1.08 10.41 12.92; Al111 1.85 13.66 13.29; Al116 2.88 10.15 13.15; O121 5.45 13.12 13.98; O123 -1.26 10.82 14.06; O125 2.92 8.59 14.10; O126 4.50 10.63 14.10; O129 0.44 12.78 14.06; Al131 3.95 12.35 14.40; Al136 3.08 15.54 14.61; Al140 0.51 11.02 14.60; O141 2.89 13.60 15.04; O145 0.44 9.26 15.00; O146 2.01 11.46 15.59; H152 2.22 12.57 15.65; H154 2.43 10.87 16.29", "the path's end": "O91 3.54 9.98 11.52; O101 2.98 12.15 12.90; O110 1.08 10.41 12.93; Al111 1.87 13.66 13.32; Al116 2.88 10.16 13.15; O121 5.46 13.12 13.97; O123 -1.28 10.81 14.06; O125 2.91 8.59 14.09; O126 4.46 10.65 14.15; O129 0.44 12.76 14.07; Al131 3.94 12.40 14.43; Al136 3.10 15.52 14.59; Al140 0.46 11.00 14.60; O141 2.91 13.67 14.97; O145 0.43 9.24 14.99; O146 1.81 11.39 15.83; H152 1.75 12.30 16.25; H154 2.27 10.72 16.42"}, "run_times": ["search for the lowest product with the learned potential PET-MAD and D3(BJ), 3 runs (152 to 154 atoms): 321 to 481 s each on 16 vCPUs (AMD EPYC, Intel Xeon).", "r²SCAN+rVV10 relaxation in VASP, with the learned potential PET-MAD choosing the steps, 16 runs (150 to 154 atoms): 239 to 864 s each on 32 vCPUs (AMD EPYC, Intel Xeon).", "r²SCAN+rVV10 single point in VASP, after a rough start in RPBE, 26 runs (150 to 154 atoms): 210 to 5,431 s each on 32 vCPUs (AMD EPYC, Intel Xeon).", "r²SCAN+rVV10 relaxation of a molecule in VASP, with the learned potential PET-MAD choosing the steps, 2 runs (2 to 3 atoms): 61 to 189 s each on 8 vCPUs (AMD EPYC, Intel Xeon).", "r²SCAN+rVV10 single point of a molecule in VASP, after a rough start in RPBE, 3 runs (2 to 3 atoms): 53 to 124 s each on 8 vCPUs (AMD EPYC).", "relaxations with the learned potential PET-MAD and D3(BJ), 3 runs (151 to 154 atoms): 172 to 612 s each on 8 vCPUs (AMD EPYC, Intel Xeon).", "search for the step's paths with the learned potential PET-MAD and D3(BJ) (154 atoms): 652 s on 16 vCPUs (Intel Xeon).", "starts for a second search with the learned potential PET-MAD and D3(BJ) (154 atoms): 363 s on 8 vCPUs (Intel Xeon).", "searches for saddles and their ends with a learned potential, and not DFT (154 atoms): 24 s on one shared H100.", "single points on a second search's paths with the learned potential PET-MAD and D3(BJ) (154 atoms): 84 s on 4 vCPUs (Intel Xeon).", "r²SCAN+rVV10 search for saddles and their ends in VASP, with the learned potential PET-MAD choosing the steps (154 atoms): 4,204 s on 32 vCPUs (AMD EPYC).", "first guesses at the step's saddles with the learned potential PET-MAD and D3(BJ) (154 atoms): 460 s on 16 vCPUs (AMD EPYC).", "relaxations with a learned potential, and not DFT (151 atoms): 6 s on one shared H100.", "checks of the proposed structures with the learned potential PET-MAD and D3(BJ) (154 atoms): 42 s on 8 vCPUs (Intel Xeon).", "rev-vdW-DF2 single point in VASP, after a rough start in RPBE, 5 runs (151 to 154 atoms): 261 to 310 s each on 16 vCPUs (AMD EPYC, Intel Xeon).", "RPBE single point in VASP, after a rough start in RPBE, 5 runs (151 to 154 atoms): 207 to 278 s each on 16 vCPUs (AMD EPYC, Intel Xeon).", "HSE06-D3(BJ) single point in VASP, after a rough start in RPBE, 5 runs (151 to 154 atoms): 379 to 776 s each on 32 vCPUs (AMD EPYC, Intel Xeon).", "rev-vdW-DF2 single point of a molecule in VASP, after a rough start in RPBE (3 atoms): 49 s on 8 vCPUs (AMD EPYC).", "RPBE single point of a molecule in VASP, after a rough start in RPBE (3 atoms): 22 s on 8 vCPUs (AMD EPYC).", "HSE06-D3(BJ) single point of a molecule in VASP, after a rough start in RPBE (3 atoms): 40 s on 8 vCPUs (AMD EPYC).", "r²SCAN+rVV10 force constants by finite differences in VASP, 4 runs (151 to 154 atoms): 6,414 to 8,957 s each on 32 vCPUs (AMD EPYC, Intel Xeon).", "r²SCAN+rVV10 force constants by finite differences in VASP (3 atoms): 328 s on 8 vCPUs (AMD EPYC)."]}